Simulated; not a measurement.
{"formula": "BaMg2(PO4)2", "space_group": "R-3", "property": "lattice thermal conductivity", "of": {"temperature_K": 600}, "method": {"name": "the phonons' Boltzmann equation with three-phonon, four-phonon and isotope scattering, and wave-like tunnelling between branches, on forces from r²SCAN", "program": "The DFT code, phono3py 4.13 and FourPhonon 1.3, with our own scripts for the force constants", "known_error": "In our test of r²SCAN near 300 K on 44 crystals that are bonded in three dimensions, it lay typically 13% above single crystals' measured values and 50% above polycrystals', and one in ten was off by a factor of 2."}, "notes": ["The crystal is taken as perfectly ordered, and any mixing of its elements on one kind of site, as in a solid solution, would usually lower the conductivity, and greatly if their masses differ widely.", "The conductivity is a mean over directions, for the perfect lattice as it is at 0 K, whether or not that survives to this temperature.", "The force constants were fitted to the forces in 108 randomly displaced supercells, with Born charges found by perturbation theory with r²SCAN.", "The strongest bonds set the cubic forces' share, which says little of a loosely held atom.", "The carriers' medians are weighted by the heat that each mode carries, and that of the free path needn't be the product of the other two. These medians follow whichever modes still carry the heat, so more scattering can raise them.", "The carriers' speed along a direction is only its part that way, and the figures that name no direction are of the mean.", "Branches are counted from the lowest at each wavevector.", "The phonons' mesh has 729 wavevectors, and a listed mode's share of the heat is that of all its equivalent wavevectors together. The modes nearest Γ also stand for the longer waves that the mesh misses, so their shares, and those of the lowest frequencies, depend on the mesh. The four-phonon rates are sampled at random, so the lifetime and share of a mode that is scattered mostly that way can be far off.", "Tunnelling between branches is in the conductivity, and is left out of the shares of the heat and of the medians.", "An element's sites are numbered in the order in which the structure lists them.", "Wavevectors q are in the reciprocal axes of the conventional cell.", "The remaining notes are on the crystal's structure and ground state.", "The gap in r²SCAN is typically 20 to 30% too narrow, by our tests."], "structure": {"cell": {"a": 4.85, "c": 23.14}, "sites": [["Ba", "3a", 0, 0, 0], ["Mg", "6c", 0, 0, 0.1704], ["P", "6c", 0, 0, 0.4267], ["O", "6c", 0, 0, 0.3613], ["O", "18f", 0.0117, 0.3087, 0.551]], "relaxed_in": "r²SCAN", "starting_structure": "a calculated one from the Open Quantum Materials Database"}, "values": {"conductivity_W_per_m_K": 2.6, "conductivity_by_axis_W_per_m_K": {"a": 3.3, "b": 3.3, "c": 1.4}, "isotopically_pure_conductivity_W_per_m_K": 2.7, "conductivity_in_100_nm_grains_W_per_m_K": 2.4, "conductivity_by_axis_within_one_100_nm_grain_W_per_m_K": {"a": 3.0, "b": 3.0, "c": 1.1}, "frequency_below_which_heat_is_carried_in_100_nm_grains_cm-1": {"50%": 145, "90%": 464}, "percent_of_heat_by_the_lowest_three_branches_in_100_nm_grains": 38, "lattice_thermal_diffusivity_mm2_per_s": 0.88, "isochoric_heat_capacity_MJ_per_m3_K": 2.99, "heat_carriers": {"median_free_path_nm": 3.6, "median_speed_km_per_s": 3.1, "median_lifetime_ps": 0.99, "percent_of_heat_capacity_that_carries_half_the_heat": 2.7}, "heat_carriers_along_the_best_direction": {"median_speed_km_per_s": 2.3, "median_lifetime_ps": 0.9, "percent_of_heat_capacity_that_carries_half_the_heat": 1.9}, "heat_carriers_along_the_worst_direction": {"median_speed_km_per_s": 2.2, "median_lifetime_ps": 5.0, "percent_of_heat_capacity_that_carries_half_the_heat": 0.23}, "frequency_below_which_heat_is_carried_cm-1": {"50%": 118, "90%": 433}, "percent_of_heat_by_frequency_cm-1": {"0 to 200": 68, "200 to 400": 21, "400 to 600": 4, "600 to 800": 0, "800 to 1000": 1, "1000 to 1200": 6}, "percent_of_heat_by_branch": {"1": 14, "2": 13, "3": 17, "4": 4, "5": 8, "6": 8, "7 to 39": 36}, "modes_that_carry_the_most_heat": [{"branch": 3, "at": "q = (1/9, 0, 0)", "equivalent_wavevectors": 6, "frequency_cm-1": 60, "speed_km_per_s": 5.4, "lifetime_ps": 5.9, "percent_of_heat": 3.7}, {"branch": 2, "at": "q = (1/9, 0, 0)", "equivalent_wavevectors": 6, "frequency_cm-1": 37, "speed_km_per_s": 3.8, "lifetime_ps": 12, "percent_of_heat": 3.6}, {"branch": 3, "at": "q = (0, 0, 1/3)", "equivalent_wavevectors": 2, "frequency_cm-1": 21, "speed_km_per_s": 4.3, "lifetime_ps": 43, "percent_of_heat": 2.8}, {"branch": 2, "at": "q = (0, 1/9, 1/3)", "equivalent_wavevectors": 6, "frequency_cm-1": 38, "speed_km_per_s": 3.5, "lifetime_ps": 12, "percent_of_heat": 2.5}, {"branch": 3, "at": "q = (1/9, 0, 1/3)", "equivalent_wavevectors": 6, "frequency_cm-1": 62, "speed_km_per_s": 5.0, "lifetime_ps": 5.6, "percent_of_heat": 2.5}, {"branch": 1, "at": "q = (0, 1/9, 1/3)", "equivalent_wavevectors": 6, "frequency_cm-1": 31, "speed_km_per_s": 2.9, "lifetime_ps": 12, "percent_of_heat": 1.8}, {"branch": 1, "at": "q = (1/9, 0, 0)", "equivalent_wavevectors": 6, "frequency_cm-1": 30, "speed_km_per_s": 3.4, "lifetime_ps": 7.2, "percent_of_heat": 1.8}, {"branch": 3, "at": "q = (0, 1/9, 1/3)", "equivalent_wavevectors": 6, "frequency_cm-1": 64, "speed_km_per_s": 5.0, "lifetime_ps": 4.0, "percent_of_heat": 1.7}], "heat_capacity_weighted_anharmonic_linewidth_percent_of_frequency": 3.6, "cubic_forces_at_classical_thermal_displacements_percent_of_harmonic": 19, "four_phonon_percent_of_heat_carrying_phonons_scattering": 16, "tunnelling_percent_of_conductivity": 20}, "ground_state": {"method": "r²SCAN", "program": "dft", "energy_above_hull_meV_per_atom": 0, "magnetic_order": "none"}, "notes_on_the_results": {"notes": ["The conductivity would be 18% higher without four-phonon scattering, and unchanged in the relaxation-time approximation.", "Our own correction for the longest sound waves, which phono3py's mesh samples poorly, gives 7% of the conductivity.", "The grains' walls are taken to scatter every phonon. The conductivity in grains includes 0.52 W/(m K) of tunnelling, which was calculated again with the walls' scattering added to the modes' widths. The values by axis within one grain include tunnelling.", "Tunnelling isn't calculated again for the mean values without four-phonon scattering and with one isotope of each element, but is held at 0.52 W/(m K).", "By the fitted force constants, the lowest optical mode at Γ is 91 cm⁻¹, moving the atoms mostly perpendicular to c, with 62% of its kinetic energy on Ba and 20% on O (19% on O2); and the lowest mode of the waves that double the cell, at q = (0, 0, 3/2), is 62 cm⁻¹, moving the atoms mostly perpendicular to c, with 94% of its kinetic energy on Ba. A mode can be low because its atoms are heavy, so these shares needn't show which atom is held most loosely.", "A separate calculation of its harmonic spectrum, by frozen waves, found no imaginary mode at its own wavevectors."]}, "run_times": {"this_property": ["Drawing of randomly displaced supercells: 2 s on 4 vCPUs (AMD EPYC).", "r²SCAN single point, 76 runs: from 11 s (39 atoms, 2×2×2 k-mesh) to 34 s (52 atoms, 2×2×2 k-mesh) on 4 vCPUs (AMD EPYC), summing to 26 min.", "r²SCAN single point, 36 runs (65 atoms): from 7 s (6 k-points) to 14 s (12 k-points) on 16 vCPUs (AMD EPYC), summing to 6.0 min.", "r²SCAN DFPT permittivity and Born charges with their ground state (13 atoms, 64 k-points, further k-points of its own for the field's response): 8 s on 16 vCPUs (AMD EPYC).", "phono3py and FourPhonon, phonon Boltzmann transport with three-phonon scattering and randomly sampled four-phonon processes, after a fit of force constants to given forces (13 atoms, 729 three-phonon q-points): 5.7 min on 16 vCPUs (AMD EPYC).", "Together these used 4.9 vCPU-hours."]}}